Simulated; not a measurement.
{"formula": "Rb2NaTl3Cl6", "space_group": "C2/m", "property": "Bader charges", "method": {"name": "r²SCAN+rVV10, with Bader's analysis of the density", "program": "our DFT code", "known_error": "In our tests on over 100 crystals, our DFT code's and VASP's mean charges of an element differed by 0.01 e in the median, and by about 0.3 e at most, in perchlorates, where our DFT code's match a calculation with all the electrons."}, "notes": ["A Bader charge is not an oxidation state: in a salt it's usually smaller, and in an alloy it also counts how the atoms share the space.", "Our own script averages the atoms' charges, and gives any maximum of the density on a bond between two like atoms of a non-metal or metalloid to those atoms.", "The values leave out spin–orbit coupling.", "The remaining notes are on the crystal's structure and ground state.", "Without spin–orbit coupling, the gap in r²SCAN+rVV10 of a halide of Tl or Pb is typically about 10% too narrow.", "With spin–orbit coupling a gap in r²SCAN+rVV10 is usually too narrow, so it needn't be nearer the real one than the gap without."], "structure": {"cell": {"a": 7.759, "b": 13.248, "c": 7.693, "beta": 109.15}, "sites": [["Rb", "4g", 0, 0.3361, 0], ["Na", "2a", 0, 0, 0], ["Tl", "2d", 0, 0.5, 0.5], ["Tl", "4h", 0, 0.1728, 0.5], ["Cl", "4i", 0.2196, 0, 0.7453], ["Cl", "8j", 0.2242, 0.1492, 0.2297]], "relaxed_in": "r²SCAN+rVV10", "starting_structure": "a calculated one from the Alexandria database"}, "values": {"mean_charges_e": {"Rb": 0.85, "Na": 0.89, "Tl": 0.72, "Cl": -0.79}, "mean_basin_volumes_Å3": {"Rb": 27.6, "Na": 9.8, "Tl": 32.9, "Cl": 35.0}}, "ground_state": {"method": "r²SCAN+rVV10", "program": "our DFT code", "energy_above_hull_meV_per_atom": 37, "magnetic_order": "none"}, "run_times": {"this_property": ["Our DFT code, r²SCAN+rVV10 single point with Bader charges (12 atoms, 96 k-points): 12 s on 16 vCPUs (Intel Xeon)."]}}